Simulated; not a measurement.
{"formula": "Rb2SeCl6", "space_group": "Fm-3m", "property": "Seebeck coefficient against doping and temperature", "of": {"carriers": "holes"}, "method": {"name": "Boltzmann equation at a constant relaxation time, on HSE06's bands with spin–orbit coupling, as our own script fitted them to its levels and r²SCAN's", "program": "The DFT code and BoltzTraP2 26.3.1", "known_error": "In our only tests with gaps over 1 eV in r²SCAN, on three oxides and TiCoSb, whose gaps reach 2.2 eV, it fell short of all 14 measured coefficients, typically by a third."}, "notes": ["BoltzTraP2 interpolated the bands from 76 k-points that symmetry leaves distinct, and misses further points near the edges by about 1 meV.", "Each mass is that of one parabolic band with as many holes and the same conductivity or Seebeck coefficient.", "While one sign of carrier conducts, the coefficient depends on how the relaxation time changes with energy, and not on its length. The second set of values has scattering in proportion to the density of states, which in doped crystals missed measurements by more, nearly always falling short, and sometimes had the wrong sign.", "The highest power factor is sought among the dopings of 10¹⁷ to 10²¹ per cm³ that give the coefficient the carriers' own sign, and leave the Fermi level within 0.5 eV of the gap.", "Doping only moves the Fermi level in the static crystal's bands, which is crude at 10²¹ per cm³. Phonon drag and polarons are left out, and whether the crystal can be so doped or so heated isn't calculated.", "The remaining notes are on the crystal's structure and ground state.", "The gap of a halide in r²SCAN+rVV10 is typically 25 to 35% too narrow, by our tests."], "structure": {"cell": {"a": 9.92}, "sites": [["Rb", "8c", 0.25, 0.25, 0.25], ["Se", "4a", 0, 0, 0], ["Cl", "24e", 0.2432, 0, 0]], "relaxed_in": "r²SCAN+rVV10", "starting_structure": "a measured one from the Crystallography Open Database"}, "values": {"net_doping_per_cm3": [1e+18, 1e+19, 1e+20, 1e+21], "seebeck_coefficient_microvolt_per_K": {"300 K": [722, 523, 324, 120], "600 K": [760, 561, 362, 158], "900 K": [778, 580, 381, 177]}, "seebeck_coefficient_with_scattering_by_density_of_states_microvolt_per_K": {"300 K": [736, 538, 339, 136], "600 K": [782, 583, 385, 183], "900 K": [814, 616, 417, 218]}, "conductivity_over_relaxation_time_1e18_per_ohm_m_s": {"300 K": [0.013, 0.13, 1.3, 13], "600 K": [0.012, 0.12, 1.2, 12], "900 K": [0.011, 0.11, 1.1, 11]}, "fermi_level_below_the_valence_band_top_eV": {"300 K": [-0.17, -0.11, -0.05, 0.03], "600 K": [-0.37, -0.25, -0.13, 0.01], "900 K": [-0.58, -0.4, -0.22, -0.02]}, "conductivity_mass_in_electron_masses": {"300 K": [2.1, 2.1, 2.1, 2.2], "600 K": [2.3, 2.3, 2.3, 2.4], "900 K": [2.5, 2.5, 2.5, 2.6]}, "seebeck_mass_in_electron_masses": {"300 K": [5.9, 5.9, 5.7, 4.5], "600 K": [3.9, 3.9, 3.9, 3.3], "900 K": [3.0, 3.0, 3.0, 2.6]}, "highest_power_factor_over_relaxation_time_1e10_W_per_m_K2_s": {"300 K": 22, "600 K": 31, "900 K": 34}, "doping_at_that_power_factor_per_cm3": {"300 K": 5e+20, "600 K": 7e+20, "900 K": 9e+20}, "seebeck_coefficient_at_that_power_factor_microvolt_per_K": {"300 K": 182, "600 K": 186, "900 K": 191}, "gap_of_these_bands_eV": 3.1}, "ground_state": {"method": "r²SCAN+rVV10", "program": "dft", "energy_above_hull_meV_per_atom": 0, "magnetic_order": "none"}, "notes_on_the_results": {"notes": ["The bands are r²SCAN's, corrected by a fit to HSE06's own levels at 51 k-points. Near the edges the fit misses a point that is left out of it by about 4 meV, on average.", "The bands have a gap of 3.10 eV, against a gap of 2.55 eV in r²SCAN with spin–orbit coupling.", "Within 0.3 eV of their top, the valence bands have maxima at W (one valley). Valleys with a barrier of under 15 meV between them count as one."]}, "run_times": {"this_property": ["r²SCAN single point, 2 runs (9 atoms): 5 s (4×4×4 k-mesh) and 7 s (6×6×6 k-mesh) on 4 vCPUs (AMD EPYC).", "r²SCAN single point with band energies, 2 runs (9 atoms, 4×4×4 k-mesh): 8 s (bands at 21 k-points) and 8 s (bands at 13 k-points) on 4 vCPUs (AMD EPYC).", "r²SCAN+SOC single point with band energies, 2 runs (9 atoms, 4×4×4 k-mesh): 8 s (bands at 16 k-points) and 19 s (bands at 81 k-points) on 16 vCPUs (AMD EPYC).", "r²SCAN+SOC single point with band energies, 4 runs (9 atoms, 4×4×4 k-mesh): from 12 s (bands at 3 k-points) to 17 s (bands at 8 k-points) on 4 vCPUs (AMD EPYC), summing to 55 s.", "Gaussian-process model of a hybrid's correction to the bands, 3 runs: 1 to 2 s each on 4 vCPUs (AMD EPYC), summing to 4 s.", "HSE06+SOC single point with band energies, 2 runs (9 atoms, 16 k-points, light settings): 56 s (bands at 20 k-points) and 93 s (bands at 28 k-points) on 16 vCPUs (AMD EPYC).", "BoltzTraP2, band interpolation and Boltzmann transport (9 atoms, 8 bands, 76 irreducible k-points): 5 s on 4 vCPUs (AMD EPYC).", "BoltzTraP2, band interpolation and search for valleys (9 atoms, 8 bands, 76 irreducible k-points): 2 s on 4 vCPUs (AMD EPYC).", "Together these used 53 vCPU-minutes."]}}